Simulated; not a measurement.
{"material": "HfO2 with Sc on 6.25% of the cation sites and compensating vacancies on 1.56% of the O sites, as a (111) film at +1% biaxial strain", "wanted": "its permittivity, stiffness and piezoelectric constants", "series": ["Fluorite oxides with 2 Sc on cation sites and 1 anion vacancy, in a cell of 32 formula units, as a (111) film at +1% strain: the host changes", "HfO2 with 2 X on cation sites and 1 anion vacancy, in a cell of 32 formula units, as a (111) film at +1% strain: the element X changes", "HfO2 with 2 Sc on cation sites and 1 anion vacancy, in a cell of 32 formula units, as a (111) film: the strain changes"], "method": "Plane-wave PAW DFT in our DFT code, at 0 K, in a neutral periodic cell of 32 formula units, Hf30Sc2O63, with a smooth cutoff centred at 570 eV (510 in HSE06). Structures were searched with the learned potential PET-MAD, and relaxed on the forces of r²SCAN+rVV10. The cations are in one fixed quasi-random arrangement. Vacancies and guest anions are on the lowest sites that a search of each stress-free phase found. The search for the tetragonal phase leans against forms in which Hf and Zr lose their eighth bond, so such a form can lie lower. The film is a bulk cell with no surfaces, whose plane is held at this strain from the same composition's stress-free polar phase (positive is tensile). It can stretch and shear out of that plane. The other phases are clamped to that plane, each in the lowest of the orientations that fit it best. One that wasn't found may last in an orientation that fits less well. Values in r²SCAN, PBEsol and LDA are each relaxed again in that functional, on its own lattice. Gaps are between the last filled and the first empty level on four k-points that include Γ, after a search for lower electronic states, and HSE06's are on the r²SCAN+rVV10 structures. Optical permittivities and Born charges are by perturbation theory, on k-points that our DFT code refines. The ions' harmonic response, the stiffness and the Berry phases are by finite differences on the k-point (¼, ¼, ¼).", "definitions": "Permittivities are relative and at fixed strain, stiffnesses are at fixed field, and piezoelectric constants are the proper ones. All are those of one domain, with no part from moving walls, hopping defects or a change of phase. Axes 1, 2 and 3 are x, y and z, which lie along or near each cell's a, b and c. In the polar phase a is the long axis, and c points along the polarisation as counted from the fluorite structure. The tetragonal phase has a cell like the fluorite's, and its fourfold axis is that of its largest shift, which is usually a. d33f is along the normal of the film, with the plane across it clamped. A mean is a third of the trace. Stiffnesses are the slopes of the stress in the strained state, and C13 is that of σ3. The effective polar frequency is that at which one vibration with all the Born charges' strength would give the ions' part of the permittivity. The shifts are means along axis 3, for a field or a strain along it, and linearity is tested only there. Coordinations are Hoppe's effective ones.", "known_errors": ["Mean errors of r²SCAN+rVV10 against measurements at room temperature, with marks that were set beforehand: monoclinic and polar fluorites' static permittivity, 17% on 4 values (mark 25%); bulk yttria-stabilised zirconia's static permittivity, 21% on 4 values (mark 20%) and 44% on 1 change with doping, which misses; doped tetragonal and cubic films' static permittivity, 41% on 6 values (mark 25%), which misses; yttria-stabilised zirconia's optical permittivity, 9% on 1 value (mark 10%).", "For HfO2 and its alloys alone, the sizes were off by these amounts: static permittivity −31 to +145% (8 values).", "For ZrO2 and its alloys alone, the sizes were off by these amounts: static permittivity −11 to +27% (6 values); optical permittivity +9% (1 value).", "Laboratories differ by up to about half on these permittivities. Stiffnesses, piezoelectric constants, strained films and uncompensated vacancies weren't checked against measurements.", "Against denser k-meshes, in one or two doped cells, the semilocal permittivities, stiffnesses and e33 moved by 0.2% at most, and the shears' e by under 2%, but the one k-point splits tetragonal HfO2's two equal principal values by up to 6%.", "In 16 polar cells VASP, along our DFT code's patterns of shifts, differed on average by 2.9% in the ions' part of ε33, 3.7% in e33 and 0.6% in C33.", "In 3 doped hafnias, the standard deviation between two or three quasi-random arrangements was 0 to 2% in the monoclinic phase's mean static permittivity, 1 to 5% in the polar one's, 18 to 39% in the tetragonal one's and 7 to 43% in e33.", "In 5 doped zirconias, the standard deviation between two or three quasi-random arrangements was 0 to 1% in the monoclinic phase's mean static permittivity, 1 to 10% in the polar one's, 2 to 7% in the tetragonal one's and 3 to 32% in e33."], "doubts": ["Some of these results are doubtful; see the notes after them."], "phases": {"polar orthorhombic (Pca2₁)": {"mean_static_permittivity": {"r²SCAN+rVV10": 21.8, "r²SCAN": 22.6, "PBEsol": 23.3, "LDA": 21.9}, "static_permittivity_normal_to_the_film": {"r²SCAN+rVV10": 20.9, "r²SCAN": 21.5, "PBEsol": 22.2, "LDA": 21.1}, "static_permittivity_11_22_33": {"r²SCAN+rVV10": [19.2, 23.2, 23.1], "r²SCAN": [19.7, 24.2, 24.1], "PBEsol": [20.5, 25.1, 24.3], "LDA": [19.5, 23.7, 22.6]}, "mean_optical_permittivity": {"r²SCAN+rVV10": 4.69, "r²SCAN": 4.67, "PBEsol": 5.09, "LDA": 5.11}, "e33_C_per_m2": {"r²SCAN+rVV10": -1.14, "r²SCAN": -1.09, "PBEsol": -1.09, "LDA": -1.16}, "e31_C_per_m2": {"r²SCAN+rVV10": -1.7, "r²SCAN": -2.07, "PBEsol": -1.68, "LDA": -1.3}, "e32_C_per_m2": {"r²SCAN+rVV10": -1.39, "r²SCAN": -1.44, "PBEsol": -1.36, "LDA": -1.28}, "e15_C_per_m2": {"r²SCAN+rVV10": -0.26, "r²SCAN": -0.34, "PBEsol": -0.26, "LDA": -0.17}, "e24_C_per_m2": {"r²SCAN+rVV10": 0.62, "r²SCAN": 0.6, "PBEsol": 0.66, "LDA": 0.71}, "d33f_pm_per_V": {"r²SCAN+rVV10": -0.81, "r²SCAN": -0.94, "PBEsol": -0.69, "LDA": -0.45}, "C11_C22_C33_GPa": {"r²SCAN+rVV10": [365, 397, 400], "r²SCAN": [338, 394, 398], "PBEsol": [349, 378, 382], "LDA": [390, 399, 399]}, "C23_C13_C12_GPa": {"r²SCAN+rVV10": [126, 104, 138], "r²SCAN": [124, 93, 126], "PBEsol": [123, 103, 133], "LDA": [133, 121, 153]}, "C44_C55_C66_GPa": {"r²SCAN+rVV10": [88, 83, 122], "r²SCAN": [87, 76, 117], "PBEsol": [82, 77, 114], "LDA": [86, 86, 124]}, "gap_eV": {"r²SCAN+rVV10": 3.92, "r²SCAN": 4.02, "PBEsol": 3.56, "LDA": 3.5, "HSE06": 5.09}, "lattice_constants_A": {"r²SCAN+rVV10": [5.244, 5.035, 5.079], "r²SCAN": [5.261, 5.046, 5.093], "PBEsol": [5.241, 5.033, 5.076], "LDA": [5.193, 4.993, 5.032]}, "what_explains_them_in_r²SCAN+rVV10": {"angles_deg": [90.7, 90.7, 90.7], "volume_per_cation_site_A3": 33.52, "density_g_per_cm3": 9.989, "by_element": {"Sc": {"coordination": 6.2, "bond_A": 2.14, "bader_charge_e": 2.12, "mean_born_charge_e": 3.9, "shift_against_O_pm_per_MV_per_cm": 1.0, "shift_against_O_pm_per_percent_of_strain": -1.29}, "Hf": {"coordination": 6.7, "bond_A": 2.134, "bader_charge_e": 2.73, "mean_born_charge_e": 5.17, "shift_against_O_pm_per_MV_per_cm": 0.75, "shift_against_O_pm_per_percent_of_strain": -0.87}, "O": {"coordination": 3.4, "bond_A": 2.134, "bader_charge_e": -1.37, "mean_born_charge_e": -2.59}}, "mean_stress_in_the_plane_GPa": 3.7, "anions'_mean_polar_shift_A": 0.264, "vacancies'_and_guest_anions'_sites": [{"what": "anion vacancy", "bonded_sites": ["Hf", "Hf", "Sc"], "nearest_dopant_A": 2.0}], "effective_polar_frequency_per_cm": 299, "ions'_part_of_the_permittivity_33": {"linear": 18.5, "between fields of ±1 MV/cm": 18.5}, "with_the_ions_clamped": {"e33_C_per_m2": 0.58, "C33_GPa": 439}, "ions'_part_of_e33_C_per_m2": {"linear": -1.72, "between strains of ±0.5%": -1.72}}}, "tetragonal (P4₂/nmc)": {"orientation": "It has its fourfold axis at about 55° to the film's normal.", "mean_static_permittivity": {"r²SCAN+rVV10": 29.7, "r²SCAN": 30.3, "PBEsol": 31.6, "LDA": 30.0}, "static_permittivity_normal_to_the_film": {"r²SCAN+rVV10": 30.6, "r²SCAN": 32.0, "PBEsol": 33.6, "LDA": 28.8}, "static_permittivity's_principal_values": {"r²SCAN+rVV10": [19.9, 33.4, 36.0], "r²SCAN": [20.1, 34.0, 36.9], "PBEsol": [21.2, 35.2, 38.5], "LDA": [20.8, 33.1, 36.2]}, "mean_optical_permittivity": {"r²SCAN+rVV10": 4.69, "r²SCAN": 4.66, "PBEsol": 5.09, "LDA": 5.12}, "gap_eV": {"r²SCAN+rVV10": 4.85, "r²SCAN": 4.89, "PBEsol": 4.36, "LDA": 4.3, "HSE06": 6.06}, "lattice_constants_A": {"r²SCAN+rVV10": [5.156, 5.098, 5.047], "r²SCAN": [5.175, 5.112, 5.058], "PBEsol": [5.149, 5.099, 5.044], "LDA": [5.097, 5.054, 5.004]}, "share_of_Hf_and_Zr_with_eight_bonds_of_those_that_vacancies_allow": {"r²SCAN+rVV10": 0.3, "r²SCAN": 0.3, "PBEsol": 0.34, "LDA": 0.5}, "what_explains_them_in_r²SCAN+rVV10": {"angles_deg": [90.3, 92.0, 91.0], "volume_per_cation_site_A3": 33.14, "density_g_per_cm3": 10.104, "by_element": {"Sc": {"coordination": 5.7, "bond_A": 2.116, "bader_charge_e": 2.11, "mean_born_charge_e": 3.87, "shift_against_O_pm_per_MV_per_cm": 1.35}, "Hf": {"coordination": 6.6, "bond_A": 2.128, "bader_charge_e": 2.73, "mean_born_charge_e": 5.19, "shift_against_O_pm_per_MV_per_cm": 1.19}, "O": {"coordination": 3.4, "bond_A": 2.131, "bader_charge_e": -1.37, "mean_born_charge_e": -2.59}}, "mean_stress_in_the_plane_GPa": -0.1, "anions'_mean_tetragonal_shift_along_a_b_c_A": [0.26, 0.02, 0.01], "vacancies'_and_guest_anions'_sites": [{"what": "anion vacancy", "bonded_sites": ["Hf", "Hf", "Hf", "Sc"], "nearest_dopant_A": 2.1}], "effective_polar_frequency_per_cm": 248, "ions'_part_of_the_permittivity_33": {"linear": 28.6, "between fields of ±1 MV/cm": 29.2}}}, "monoclinic (P2₁/c)": {"orientation": "It has its long axis (when stress-free) at about 55° to the film's normal, its twofold axis at about 55° to the film's normal and the normal within its obtuse angle.", "mean_static_permittivity": {"r²SCAN+rVV10": 18.1, "r²SCAN": 18.3, "PBEsol": 18.9, "LDA": 18.1}, "static_permittivity_normal_to_the_film": {"r²SCAN+rVV10": 19.2, "r²SCAN": 19.5, "PBEsol": 20.0, "LDA": 19.1}, "static_permittivity's_principal_values": {"r²SCAN+rVV10": [15.8, 18.7, 19.7], "r²SCAN": [15.7, 19.2, 20.0], "PBEsol": [16.3, 19.8, 20.7], "LDA": [15.9, 18.8, 19.7]}, "mean_optical_permittivity": {"r²SCAN+rVV10": 4.7, "r²SCAN": 4.67, "PBEsol": 5.1, "LDA": 5.13}, "gap_eV": {"r²SCAN+rVV10": 4.0, "r²SCAN": 4.12, "PBEsol": 3.63, "LDA": 3.53, "HSE06": 5.18}, "lattice_constants_A": {"r²SCAN+rVV10": [5.07, 5.27, 4.916], "r²SCAN": [5.09, 5.281, 4.929], "PBEsol": [5.069, 5.272, 4.91], "LDA": [5.018, 5.232, 4.868]}, "what_explains_them_in_r²SCAN+rVV10": {"angles_deg": [89.8, 94.7, 90.1], "volume_per_cation_site_A3": 32.73, "density_g_per_cm3": 10.231, "by_element": {"Sc": {"coordination": 6.1, "bond_A": 2.116, "bader_charge_e": 2.1, "mean_born_charge_e": 3.91, "shift_against_O_pm_per_MV_per_cm": 0.52}, "Hf": {"coordination": 6.6, "bond_A": 2.115, "bader_charge_e": 2.71, "mean_born_charge_e": 5.13, "shift_against_O_pm_per_MV_per_cm": 0.49}, "O": {"coordination": 3.4, "bond_A": 2.112, "bader_charge_e": -1.36, "mean_born_charge_e": -2.57}}, "mean_stress_in_the_plane_GPa": -6.0, "vacancies'_and_guest_anions'_sites": [{"what": "anion vacancy", "bonded_sites": ["Hf", "Hf", "Sc"], "nearest_dopant_A": 2.0}], "effective_polar_frequency_per_cm": 344, "ions'_part_of_the_permittivity_33": {"linear": 13.8, "between fields of ±1 MV/cm": 13.8}}}}, "changes": {"from": "HfO2 with Sc on 6.25% of the cation sites and compensating vacancies on 1.56% of the O sites, as a (111) film at 0% biaxial strain", "the polar phase's static permittivity normal to the film": {"r²SCAN+rVV10": 0.3, "r²SCAN": 0.3, "PBEsol": 0.3, "LDA": 0.3, "methods_agree_on_the_sign": "yes"}, "the polar phase's e33, in C/m²": {"r²SCAN+rVV10": 0.04, "r²SCAN": -0.02, "PBEsol": 0.04, "LDA": 0.1, "methods_agree_on_the_sign": "no"}, "the polar phase's d33 with its plane clamped, in pm/V": {"r²SCAN+rVV10": 0.54, "r²SCAN": 0.53, "PBEsol": 0.6, "LDA": 0.6, "methods_agree_on_the_sign": "yes"}, "the tetragonal phase's static permittivity normal to the film, with its fourfold axis at about 55° to the film's normal": {"r²SCAN+rVV10": 3.7, "r²SCAN": 3.9, "PBEsol": 6.3, "LDA": 3.1, "methods_agree_on_the_sign": "yes", "note": "In at least one method the other case's tetragonal cell is far from its pure phase."}}, "r²SCAN+rVV10_structure_of_the_polar_phase": {"cell_A": [[10.489, -0.068, -0.054], [-0.064, 10.07, -0.054], [-0.064, -0.068, 10.158]], "fractional_positions": {"Sc": "0.9840 0.9944 0.9974; 0.7776 0.4715 0.7392", "Hf": "0.9830 0.9899 0.5030; 0.0139 0.7571 0.7532; 0.0172 0.7599 0.2491; 0.9809 0.4910 0.9980; 0.9837 0.4912 0.4982; 0.0173 0.2562 0.7513; 0.0165 0.2578 0.2466; 0.7675 0.9893 0.7499; 0.7696 0.9960 0.2533; 0.7418 0.7685 0.0177; 0.7348 0.7570 0.5007; 0.7668 0.4928 0.2516; 0.7357 0.2574 0.0012; 0.7342 0.2563 0.4984; 0.4835 0.9910 0.9970; 0.4826 0.9943 0.4971; 0.4971 0.7647 0.7394; 0.5144 0.7590 0.2491; 0.4870 0.4905 0.0024; 0.4865 0.4888 0.5033; 0.5182 0.2595 0.7508; 0.5157 0.2593 0.2488; 0.2605 0.9949 0.7505; 0.2658 0.9926 0.2484; 0.2319 0.7590 0.0010; 0.2305 0.7583 0.4992; 0.2682 0.4908 0.7520; 0.2673 0.4925 0.2510; 0.2328 0.2594 0.0028; 0.2332 0.2587 0.4996", "O": "0.8589 0.8508 0.8759; 0.8817 0.8527 0.6271; 0.8660 0.8564 0.3775; 0.8828 0.8575 0.1309; 0.9183 0.5947 0.8249; 0.8190 0.5886 0.5654; 0.9347 0.5913 0.3200; 0.8156 0.5923 0.0713; 0.8717 0.3460 0.8746; 0.8868 0.3511 0.6224; 0.8645 0.3562 0.3736; 0.8840 0.3599 0.1251; 0.9338 0.0862 0.8128; 0.8140 0.0864 0.5692; 0.9344 0.0932 0.3261; 0.8173 0.0940 0.0762; 0.6150 0.8614 0.8747; 0.6283 0.8941 0.6260; 0.6146 0.8931 0.3763; 0.6339 0.9006 0.1268; 0.5764 0.6532 0.5875; 0.6827 0.6609 0.3210; 0.5734 0.6596 0.0712; 0.6202 0.3970 0.8752; 0.6343 0.3883 0.6233; 0.6159 0.3955 0.3753; 0.6343 0.3936 0.1260; 0.6800 0.1517 0.8254; 0.5668 0.1592 0.5710; 0.6813 0.1603 0.3204; 0.5655 0.1606 0.0693; 0.3594 0.8576 0.8713; 0.3774 0.8611 0.6202; 0.3636 0.8561 0.3720; 0.3868 0.8570 0.1216; 0.4441 0.5935 0.8251; 0.3238 0.5975 0.5784; 0.4347 0.5934 0.3273; 0.3205 0.5928 0.0735; 0.3683 0.3565 0.8759; 0.3852 0.3575 0.6266; 0.3662 0.3576 0.3766; 0.3836 0.3569 0.1267; 0.4356 0.0866 0.8178; 0.3155 0.0923 0.5700; 0.4340 0.0919 0.3207; 0.3192 0.0895 0.0679; 0.1143 0.8921 0.8753; 0.1306 0.8942 0.6255; 0.1153 0.8953 0.3767; 0.1373 0.8902 0.1280; 0.1812 0.6561 0.8215; 0.0684 0.6586 0.5729; 0.1826 0.6584 0.3223; 0.0664 0.6593 0.0702; 0.1178 0.3967 0.8759; 0.1362 0.3958 0.6257; 0.1160 0.3938 0.3748; 0.1343 0.3973 0.1254; 0.1843 0.1622 0.8217; 0.0680 0.1596 0.5709; 0.1844 0.1606 0.3187; 0.0697 0.1618 0.0713"}}, "notes_on_the_results": {"doubts": ["In every method the tetragonal cell has distorted with the cell's own period, and only 30 to 50% of the Hf and Zr that could have eight bonds keep them. That can halve its permittivity."]}, "run_times": ["one phase's search with PET-MAD, and its r²SCAN+rVV10 relaxations in our DFT code, 3 runs (95 atoms): 795 to 1,087 s each on 4 vCPUs (AMD EPYC).", "one phase's search with PET-MAD, and its r²SCAN+rVV10 relaxations in our DFT code, 3 runs (95 atoms): 920 to 1,996 s each on 8 vCPUs (AMD EPYC).", "one phase's r²SCAN+rVV10 relaxations in our DFT code as a clamped film, with starts and steps from PET-MAD, 3 runs (95 atoms): 294 to 889 s each on 8 vCPUs (AMD EPYC 9755).", "r²SCAN+rVV10 relaxations and responses to fields and strains, for 3 phases, in our DFT code (95 atoms): 13,273 s on 8 vCPUs (AMD EPYC 9755).", "the phases relaxed again in r²SCAN, in our DFT code, with steps from PET-MAD (95 atoms): 343 s on 8 vCPUs (Intel Xeon).", "r²SCAN relaxations and responses to fields and strains, for 3 phases, in our DFT code (95 atoms): 3,204 s on 16 vCPUs (AMD EPYC).", "the phases relaxed again in PBEsol, in our DFT code, with steps from PET-MAD (95 atoms): 270 s on 8 vCPUs (Intel Xeon).", "PBEsol relaxations and responses to fields and strains, for 3 phases, in our DFT code (95 atoms): 1,399 s on 16 vCPUs (AMD EPYC).", "the phases relaxed again in LDA, in our DFT code, with steps from PET-MAD (95 atoms): 138 s on 8 vCPUs (AMD EPYC).", "LDA relaxations and responses to fields and strains, for 3 phases, in our DFT code (95 atoms): 2,376 s on 16 vCPUs (Intel Xeon).", "HSE06 single points in our DFT code, with a search for lower electronic states (95 atoms): 1,991 s on 16 vCPUs (Intel Xeon)."]}